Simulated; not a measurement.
{"formula": "Ca3GeO", "space_group": "Pnma", "property": "core-level shift in X-ray photoemission", "of": {"line": "O 1s", "reference": "IrO₂, in space group 136"}, "method": {"name": "r²SCAN without spin–orbit coupling, with a core electron taken out of one atom in a supercell of 40 atoms, and the valence electrons relaxed (ΔSCF). Our own script subtracts the reference crystal's result", "program": "VASP 6.6.1, with our DFT code and pydefect 0.10.1 for a charged supercell's images", "known_error": "In our tests on 16 lines of oxides with a gap, 11 shifts were 0.4 to 1.5 eV above the measured ones, by 1.1 on average, and the others, which were Ti's and those of the narrow-gap Bi₂O₂Se, were up to 0.8 below them."}, "notes": ["The hole leaves the supercell charged. The screening part includes a correction of +0.17 eV for its periodic images, with the electrons' permittivity of 12.9 to 13.0 that our DFT code gives in r²SCAN.", "Counted from the valence band's top, as the known error's measurements of such crystals are too, a shift tells as much of that top as of the atom's charge. Counted from the Fermi level, as most spectra are, the line would lie higher by up to that top's real distance from the conduction band. The top is r²SCAN's, whose error differs between kinds of state, so a small shift between two crystals with unlike tops may be the functional's.", "A positive shift is a higher binding energy than the reference's. The initial-state part is from the level's depth in the ground state, and the screening part is positive where the hole is screened less well than in the reference. Satellites, vibrations and surfaces are left out.", "The level's depth is from the crystal's own cell, and the screening part from two runs of the supercell with the same settings, with the hole and without. There the hole's atom is a species of its own, and the others may have softer PAW files.", "The reference was calculated at its measured structure."], "caution": "The crystal's structure or ground state is in some doubt; see the notes after the results.", "structure": {"cell": {"a": 6.649, "b": 9.413, "c": 6.669}, "sites": [["Ca", "4c", 0.002, 0.25, 0.0384], ["Ca", "8d", 0.2353, 0.0195, 0.7353], ["Ge", "4c", 0.4934, 0.25, -0.0011], ["O", "4a", 0, 0, 0]], "relaxed_in": "r²SCAN", "starting_structure": "a measured one from the Crystallography Open Database"}, "values": {"binding_energy_from_the_valence_band_top_eV": 530.54, "binding_energy_shift_eV": 0.54, "initial_state_part_eV": -0.55, "screening_part_eV": 1.09, "counted_from": "the valence band's top", "reference_counted_from": "the Fermi level"}, "ground_state": {"method": "r²SCAN", "program": "our DFT code", "energy_above_hull_meV_per_atom": 0, "magnetic_order": "none"}, "notes_on_the_results": {"notes": ["The remaining notes are on the crystal's structure and ground state.", "In r²SCAN, a gap as narrow as this crystal's is often half the real one, or less."]}, "run_times": {"this_property": ["Our DFT code, r²SCAN DFPT permittivity and Born charges with their ground state (20 atoms, 90 k-points, 648-point k-mesh for the density and further k-points of its own for the field's response): 7.5 min on 16 vCPUs (AMD EPYC).", "pydefect, image-charge correction: 2 s on 4 vCPUs (AMD EPYC).", "Its runs, timed or not, include those on its reference."]}}